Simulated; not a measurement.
{"formula": "Y2Cu2O2SeS", "space_group": "P4mm", "property": "refractive index and optical absorption", "method": {"name": "r²SCAN by independent particles, moved to HSE06's gap, without excitons, local fields, phonons or spin–orbit coupling", "program": "dft", "known_error": "In our tests on 54 crystals with direct gaps over 1.2 eV, it missed the refractive index measured below the gap by 3% on average, while Abbe numbers were about a quarter too high, and absorption near the edge was often only half the measured."}, "notes": ["The onsets share the error of HSE06's gap. In our tests on 80 compounds of Cu or Ag, HSE06 missed the measured gap by 0.35 eV on average, and was usually too narrow.", "The remaining notes are on the crystal's structure and ground state.", "r²SCAN puts Cu's and Ag's filled d levels too high, so such a compound's gap is typically 0.6 to 1.1 eV too narrow, and can close."], "values": {"refractive_index_at_long_wavelengths": 2.53, "electronic_permittivity": 6.42, "refractive_index_at_589_nm": 2.69, "refractive_index_at_589_nm_by_polarisation": {"across c": 2.74, "along c": 2.59}, "birefringence_at_long_wavelengths": 0.102, "birefringence_at_589_nm": 0.151, "abbe_number": null, "onset_of_direct_absorption_at_1_per_μm_eV": 2.6, "onset_above_band_gap_eV": 0.05, "onset_of_direct_absorption_at_10_per_μm_eV": 3.51, "direct_absorption_at_589_nm_per_μm": 0, "efficiency_of_an_ideal_solar_cell_0.5_μm_thick_by_direct_absorption_percent": 10.1}, "structure": {"cell": {"a": 3.842, "c": 8.544}, "sites": [["Y", "1a", 0, 0, 0], ["Y", "1b", 0.5, 0.5, 0.2635], ["Cu", "2c", 0.5, 0, 0.6544], ["O", "2c", 0.5, 0, 0.1316], ["Se", "1a", 0, 0, 0.46], ["S", "1b", 0.5, 0.5, 0.8146]], "relaxed_in": "r²SCAN", "starting_structure": "a calculated one from the Open Quantum Materials Database"}, "ground_state": {"method": "r²SCAN", "program": "dft", "energy_above_hull_meV_per_atom": 42, "magnetic_order": "none"}, "notes_on_the_results": {"notes": ["Every transition is moved up by 0.69 eV, which makes the least direct gap 2.55 eV, as in HSE06. That is also its band gap.", "The transition across r²SCAN's least direct gap, at Γ, is allowed: its Kane energy 2|p|²/m is 1.89 eV, as a mean over polarisations (2.8 across c and 0.00 along c). That is summed over the 2 transitions within about 0.03 eV of the lowest.", "Some polarisation reaches 1 per μm at 2.57 eV, and at 3.17 eV all of them do, a spread of 0.60 eV. By axis, it is first reached at 2.57 eV across c and 3.17 eV along c.", "Up to 10 eV, the mean ε₂, smoothed, has peaks of 8.0 at 5.0 eV, 7.7 at 5.9 eV and 10 at 7.1 eV.", "The mean index rises by 0.1872 from 656 to 486 nm, for an Abbe number of 9.0, which doesn't count, since the crystal absorbs at or near those wavelengths.", "Sunlight (AM1.5G) offers 5.6 mA/cm² above the band gap of 2.55 eV, of which a film 500 nm thick on a mirror, with no reflection at its front, absorbs 4.9. With only the radiative loss of a perfect absorber with that gap, a film's efficiency would be 10.1%."]}, "run_times": {"this_property": ["HSE06 single point with band energies (8 atoms, 72 k-points, bands at 2 k-points): 17 s on 16 vCPUs (AMD EPYC).", "r²SCAN single point with independent-particle optics, 2 runs (8 atoms, 128 k-points): 16 s (1 k-point for the optics, 23 empty bands) and 1.8 min (37 empty bands) on 4 vCPUs (AMD EPYC).", "Together these used 13 vCPU-minutes."]}}